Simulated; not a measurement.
{"formula": "Sr4CrN4", "space_group": "Pnma", "property": "effective masses", "method": {"name": "r²SCAN without spin–orbit coupling or phonons, as the bare bands' conductivity masses, averaged over each edge's carriers at 300 K", "program": "The DFT code and BoltzTraP2 26.3.1"}, "notes": ["A carrier's mass is the harmonic mean over directions.", "The distance to the next band is the least at one k-point, among the states within 0.1 eV of the edge.", "Coordinates of k are in the reciprocal axes of the conventional cell.", "The remaining notes are on the crystal's structure and ground state.", "The gap in r²SCAN is typically 20 to 30% too narrow, by our tests."], "caution": "Some of these results are doubtful; see the notes after them.", "structure": {"cell": {"a": 11.714, "b": 5.232, "c": 11.58}, "sites": [["Sr", "4c", 0.0544, 0.25, 0.1112], ["Sr", "4c", 0.2244, 0.25, 0.4774], ["Sr", "4c", 0.3639, 0.25, 0.1641], ["Sr", "4c", 0.4101, 0.25, 0.8159], ["Cr", "4c", 0.1354, 0.25, 0.8534], ["N", "4c", 0.0698, 0.25, 0.3335], ["N", "4c", 0.1726, 0.25, 0.7098], ["N", "4c", 0.2331, 0.25, 0.9667], ["N", "4c", 0.4959, 0.25, 0.6094]], "relaxed_in": "r²SCAN", "starting_structure": "a calculated one from the Materials Project"}, "values": {"electron_mass_mₑ": 3.6, "electron_masses_by_direction_mₑ": {"along b": 2.6, "along a": 3.0, "along c": 8.2}, "electron_density_of_states_mass_mₑ": 4.5, "effective_density_of_conduction_states_at_300_K_per_cm3": 2.4e+20, "conduction_bottom_at": "zone-boundary point k = (0, 0.5, 0.5)", "distance_to_the_next_conduction_band_eV": 0.0, "hole_mass_mₑ": 1.5, "hole_masses_by_direction_mₑ": {"along b": 0.52, "along c": 12, "along a": 44}, "hole_density_of_states_mass_mₑ": 3.4, "effective_density_of_valence_states_at_300_K_per_cm3": 1.6e+20, "valence_top_at": "Γ", "distance_to_the_next_valence_band_eV": 0.0}, "ground_state": {"method": "r²SCAN", "program": "dft", "energy_above_hull_meV_per_atom": 78, "magnetic_order": "none"}, "notes_on_the_results": {"notes": ["Two bands meet at the conduction bottom, to within 5 meV."], "on_the_method": {"known_error": "We have no test on bands as narrow as its electrons', whose masses depend strongly on the functional, and whose real carriers often hop as small polarons."}}, "run_times": {"this_property": ["r²SCAN single point with band energies, 5 runs (36 atoms, 12 k-points): from 15 s (bands at 20 k-points) to 1.9 min (bands at 320 k-points) on 16 vCPUs, summing to 6.1 min.", "BoltzTraP2, band interpolation and Boltzmann transport (36 atoms, 20 bands, 362 irreducible k-points): 5 s on 4 vCPUs (Intel Xeon).", "Together these used 97 vCPU-minutes."]}}